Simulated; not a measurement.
{"formula": "CoNb3Se6", "space_group": "P6_322", "property": "relaxed structure and formation energy", "method": {"name": "r²SCAN", "program": "dft", "known_error": "On magnetic metals in our tests, it missed measured formation enthalpies by 0.08 eV per atom and volumes by 2% on average. Its competing phases and elements may have used any of our builds. Put on one zero, their energies agreed within 0.13 meV per atom in nine of ten, but about one magnetic run in fifty ended in another state."}, "notes": ["A learned potential took the relaxation's first steps, and DFT finished it. No distortion of lower symmetry was looked for, except any that an order of spins or orbitals brings, so the crystal may be unstable against one.", "The hull is built from a list of measured and predicted phases of these elements, in the same method. Most of those were relaxed by a learned potential and then loosely by DFT, which in a few left the potential's cell as it was.", "In our tests the cohesive energies of 22 transition metals missed by 0.4 eV per atom on average, and a compound carries its elements' errors in proportion.", "The states at the Fermi level are averaged over about 0.1 eV.", "A label such as Nb1 counts that element's sites, in the structure's order.", "Our list of phases has no other structure of this formula, so none was compared.", "The relaxed crystal is itself among the listed phases, one from the Materials Project.", "Without a U, r²SCAN can turn an insulating sulfide or selenide with moments into a metal, as r²SCAN did GaV₄S₈ in our tests, though most such metals had no gap in HSE06 either.", "r²SCAN can give a metal moments that are too large, or that the real one lacks, and can choose the wrong order.", "r²SCAN puts the magnetic metals Cr, Fe and Co too low in energy beside many of their compounds, so this crystal's energy above the hull may be too high."], "values": {"formation_energy_eV_per_atom": -0.931, "energy_above_hull_meV_per_atom": 2, "cohesive_energy_eV_per_atom": 4.85, "band_gap_eV": 0.0, "states_at_fermi_level_per_eV_per_atom": 0.39, "unenhanced_sommerfeld_coefficient_mJ_per_K2_per_mol_of_atoms": 0.91, "density_g_per_cm3": 6.74, "volume_Å3_per_atom": 19.98, "magnetic_order": "antiferromagnetic", "kind_of_order_is_decided_in_this_method": true, "net_moment_μB_per_formula_unit": 0.0, "dimensions_of_bonding": 3, "is_polar": false, "nearest_neighbours_Å": {"Co–Se": 2.53, "Nb–Se": 2.6}, "neighbours": {"Co": "6 Se at 2.53 Å and 2 Nb at 3.14 Å [CoSe₆ octahedron]", "Nb1": "6 Se at 2.60 Å and 6 Nb at 3.50 Å [NbSe₆ trigonal prism]", "Nb2": "6 Se (3 at 2.61 and 3 at 2.62 Å), 1 Co at 3.14 Å and 6 Nb at 3.50 Å [NbSe₆ trigonal prism]", "Se": "1 Co at 2.53 Å and 3 Nb (1 at 2.60, 1 at 2.61 and 1 at 2.62 Å)"}, "lowest_mixture_of_other_formulas": [{"formula": "CoNb4Se8", "space_group": "P6_3/mmc", "share_of_atoms": 0.975, "formation_energy_eV_per_atom": -0.957, "structure_is_from": "the Materials Project"}, {"formula": "Co", "share_of_atoms": 0.025}], "energy_above_that_mixture_meV_per_atom": 2}, "structure": {"cell": {"a": 6.054, "c": 12.59}, "sites": [["Co", "2c", "1/3", "2/3", 0.25], ["Nb", "2a", 0, 0, 0], ["Nb", "4f", "1/3", "2/3", 0.0005], ["Se", "12i", 0.003, 0.3332, 0.8687]], "relaxed_in": "r²SCAN", "before_relaxation": {"source": "a calculated one from the Materials Project", "space_group": "P6_322", "cell": {"a": 6.082, "c": 12.593}, "sites": [["Co", "2c", "1/3", "2/3", 0.25], ["Nb", "2a", 0, 0, 0], ["Nb", "4f", "1/3", "2/3", 0.0006], ["Se", "12i", 0.003, 0.3334, 0.8685]]}}, "notes_on_the_results": {"notes": ["Through its 6 Se, Co shares faces with 2 Nb, and corners with 12 Nb. Through its 6 Se, Nb1 shares edges with 6 Nb, and corners with 6 Co. Through its 6 Se, Nb2 shares a face with 1 Co, edges with 6 Nb, and corners with 3 Co.", "The formation energy is relative to ferromagnetic fcc Co (lower in r²SCAN than its usual form), bcc Nb and trigonal Se."]}, "run_times": {"relaxation_and_ground_state": ["The learned potential PET-OMat, first guess at the structure, which DFT may not use (20 atoms): 10 s on 4 vCPUs (Intel Xeon).", "r²SCAN single point, 7 runs (spin-polarised): from 9 s (20 atoms, 32 k-points) to 2.4 min (40 atoms, 96 k-points, light settings) on 16 vCPUs (AMD EPYC), summing to 8.2 min.", "r²SCAN single point, 7 runs: from 40 s (20 atoms, 75 k-points, spin-polarised, light settings) to 3.7 min (40 atoms, 96 k-points, spin-polarised, light settings) on 4 vCPUs, summing to 9.4 min.", "r²SCAN single point (40 atoms, 128 k-points, spin-polarised): 7 s on one H100 GPU.", "r²SCAN relaxation, 3 runs (20 atoms, spin-polarised): from 44 s (147 k-points, 6 steps) to 3.0 min (108 k-points, 7 steps) on 16 vCPUs, summing to 5.4 min.", "r²SCAN relaxation (40 atoms, 54 k-points, spin-polarised, 5 steps): 7 s on one H100 GPU.", "r²SCAN single point with band energies (40 atoms, 128 k-points, bands at 96 k-points, spin-polarised): 5.1 min on 16 vCPUs (AMD EPYC).", "Together these used 5.6 vCPU-hours and 14 s of an H100."]}}